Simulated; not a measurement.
{"formula": "Bi2S3", "space_group": "Pnma", "property": "relaxed structure and ground state", "method": {"name": "RPBE", "program": "dft", "in_general": "The crystal is relaxed with density functional theory in a plane-wave PAW code, using RPBE, a GGA functional, with spin. DFT starts from a learned potential's guess (PET-MAD or PET-OMat) where that lies near the starting structure, and from the starting structure too where the guess goes far. A few collinear magnetic orders are tried wherever a moment survives, and the relaxation keeps the starting symmetry unless such an order lowers it. All this is at 0 K, for perfectly ordered crystals, without zero-point energy, spin–orbit coupling, a Hubbard U or long-range dispersion forces.", "caveats": ["Spin–orbit coupling, which is left out, may narrow or close this gap. In our tests on 266 insulators with bismuth, pooled over methods from PBE and r²SCAN to hybrids and G₀W₀, it took 0.45 eV off the gap in the median, and up to 1.7."]}, "caution": "Some of these results are doubtful; see the notes after them.", "structure": {"cell": {"a": 15.771, "b": 4.073, "c": 10.956}, "sites": [["Bi", "4c", 0.0338, 0.25, 0.1573], ["Bi", "4c", 0.387, 0.25, 0.9628], ["S", "4c", 0.034, 0.25, 0.6402], ["S", "4c", 0.1704, 0.25, 0.3168], ["S", "4c", 0.3956, 0.25, 0.5333]], "relaxed_in": "RPBE", "starting_structure": "a measured one from the Crystallography Open Database", "before_relaxation": {"space_group": "Pnma", "cell": {"a": 11.354, "b": 3.991, "c": 11.188}, "sites": [["Bi", "4c", 0.0167, 0.25, 0.1744], ["Bi", "4c", 0.3408, 0.25, 0.9659], ["S", "4c", 0.0492, 0.25, 0.6287], ["S", "4c", 0.2171, 0.25, 0.308], ["S", "4c", 0.3752, 0.25, 0.5575]]}}, "values": {"volume_Å3_per_atom": 35.18, "density_g_per_cm3": 4.85, "formation_energy_eV_per_atom": -0.318, "band_gap_eV": 1.43, "least_direct_gap_eV": 1.54, "magnetic_order": "none"}, "measured": ["Measured at an unlisted temperature: a = 11.354 Å, b = 3.991 Å and c = 11.188 Å (Kyono and Kimata, American Mineralogist 89, 932, 2004; COD 9003474). The relaxed volume is 38.8% larger. In the measured cell, the relaxed fractional coordinates put every atom within 0.54 Å of its measured place."], "notes_on_the_results": {"notes": ["Relaxed Bi₂S₃: space group Pnma, 20 atoms in the primitive cell, 35.18 Å³ per atom, 4.85 g/cm³", "Neighbours: Bi1 has 6 S at 2.69 to 3.20 Å [BiS₆ octahedron, uneven bonds, angles 79 to 104°]. Bi2 has 5 S (1 at 2.58, 2 at 2.74 and 2 at 3.08 Å). S1 has 5 Bi (1 at 2.58, 2 at 3.08 and 2 at 3.20 Å). S2 has 3 Bi (2 at 2.74 and 1 at 2.77 Å). S3 has 3 Bi (2 at 2.69 and 1 at 3.02 Å, the nearest two 98° apart).", "The strongest bonds, judged by their lengths, form layers, and the shortest contact between those is S–S at 4.27 Å.", "DFT ends in this structure from a learned potential's guess, which lay near the starting structure.", "Formation energy: −0.318 eV per atom, from rhombohedral Bi (space group R-3m) and orthorhombic S₈ (space group Fddd).", "Magnetism: no moments survive from a start with parallel spins.", "Band gap (RPBE): 1.43 eV, indirect, from a point near k = (0, 0.05, 0) to the zone-boundary point k = (0, 0, 0.5). At their nearest, the two edges' k-points lie 0.30 Å⁻¹ apart. The least direct gap is 1.54 eV, at a point near k = (0, 0, 0.41). Spin–orbit coupling, which is left out, may narrow or close this gap. In our tests on 266 insulators with bismuth, pooled over methods from PBE and r²SCAN to hybrids and G₀W₀, it took 0.45 eV off the gap in the median, and up to 1.7. Here k is in the reciprocal axes of the conventional cell."], "on_the_method": {"caveats": ["Its layers, chains or molecules are all but unbound in this functional, so its volume probably depends on where the relaxation stopped."]}}, "run_times": {"this_calculation": ["RPBE single point (20 atoms, 20 k-points, spin-polarised): 26 s on 4 vCPUs (Intel Xeon).", "RPBE relaxation, 2 runs (20 atoms): 21 s (16 k-points, 2 steps) and 6.1 min (20 k-points, 29 steps) on 4 vCPUs (Intel Xeon).", "RPBE relaxation (20 atoms, 60 k-points, 2 steps): 19 s on 16 vCPUs (Intel Xeon).", "RPBE single point with band energies (20 atoms, 16 k-points, bands at 46 k-points): 13 s on 16 vCPUs (Intel Xeon).", "RPBE single point with band energies, 2 runs (20 atoms, 16 k-points): 26 s (bands at 16 k-points) and 41 s (bands at 7 k-points) on 4 vCPUs (Intel Xeon).", "Together these used 40 vCPU-minutes."]}}